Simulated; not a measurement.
{"formula": "LiYb2Cl5", "space_group": "C2/c", "property": "dielectric response", "method": {"name": "r²SCAN perturbation theory, at 0 K", "program": "dft", "known_error": "In our tests against measurements, in r²SCAN, electronic permittivities under 5, in transition metals' compounds, were typically 10% off (4 crystals), and static ones under 20 were 4% off (85, mostly measured at room temperature)."}, "notes": ["The indices and the reflectance, at normal incidence, hold well below the gap and above the vibrations, and the polarisability is by Clausius and Mossotti's relation. A single permittivity is a mean over directions, and the single index and the reflectance follow from the mean electronic permittivity. The principal indices are listed lowest first, and the birefringence is their spread.", "Tensors have x along a and y in the plane of a and b, and a Born tensor is that of the atom at its site's listed position, with a row for each direction of the field. An element's sites are numbered in the structure's order.", "The listed frequencies are harmonic, at Γ and transverse, with each degenerate set given once. Stability away from Γ wasn't calculated.", "The values leave out spin–orbit coupling.", "The remaining notes are on the crystal's structure and ground state.", "r²SCAN binds trivalent Yb too weakly, by about 0.6 eV for each Yb atom beyond its usual error, and divalent YbCl₂ by 0.4, in our tests against measurement.", "r²SCAN puts ytterbium's filled 4f states too high, so the real gap may be much wider than r²SCAN's.", "With spin–orbit coupling a gap in r²SCAN is usually too narrow, so it needn't be nearer the real one than the gap without."], "structure": {"cell": {"a": 15.224, "b": 6.469, "c": 7.112, "beta": 95.66}, "sites": [["Li", "4c", 0.25, 0.25, 0], ["Yb", "8f", 0.1036, 0.2257, 0.5697], ["Cl", "4e", 0, 0.0681, 0.25], ["Cl", "8f", 0.0915, 0.3812, 0.925], ["Cl", "8f", 0.219, 0.0727, 0.3159]], "relaxed_in": "r²SCAN", "starting_structure": "a calculated one from the Materials Project"}, "values": {"static_permittivity": 11.5, "electronic_permittivity": 3.62, "ionic_permittivity": 7.92, "refractive_index": 1.9, "principal_refractive_indices": [1.892, 1.902, 1.915], "birefringence": 0.023, "reflectance_below_the_gap": 0.097, "electronic_polarisability_Å3_per_formula_unit": 19.4, "static_permittivity_tensor": [[15.3, 0, 2.37], [0, 9.69, 0], [2.37, 0, 9.63]], "electronic_permittivity_tensor": [[3.58, 0, -0.01], [0, 3.62, 0], [-0.01, 0, 3.67]], "born_charges_e": [{"site": "Li", "mean": 1.19, "tensor": [[1.18, -0.01, 0.03], [-0.02, 1.18, 0], [0.05, -0.06, 1.22]]}, {"site": "Yb", "mean": 2.45, "tensor": [[2.41, 0.02, -0.03], [0.01, 2.44, 0.07], [-0.04, -0.05, 2.5]]}, {"site": "Cl1", "mean": -1.19, "tensor": [[-1.07, 0, -0.1], [0, -1.1, 0], [-0.13, 0, -1.41]]}, {"site": "Cl2", "mean": -1.22, "tensor": [[-1.18, 0, 0.03], [0, -1.31, -0.31], [0.06, -0.34, -1.16]]}, {"site": "Cl3", "mean": -1.23, "tensor": [[-1.28, -0.18, 0.03], [-0.19, -1.17, -0.12], [0.02, -0.09, -1.25]]}], "infrared_active_frequencies_cm-1": [48, 54, 78, 81, 91, 107, 124, 128, 139, 150, 157, 164, 173, 184, 187, 197, 206, 214, 229, 231, 241, 245, 313, 323], "permittivity_that_each_adds": [0.01, 1.66, 0.33, 1.96, 0.73, 0.16, 0.12, 0.55, 0.24, 0.0, 0.3, 0.1, 0.12, 0.16, 0.03, 0.45, 0.07, 0.3, 0.24, 0.06, 0.02, 0.16, 0.06, 0.08], "other_optical_frequencies_cm-1": [48, 60, 63, 77, 78, 86, 119, 119, 131, 133, 140, 144, 155, 167, 191, 200, 202, 204, 220, 235, 244], "highest_polar_longitudinal_frequency_cm-1": 340}, "ground_state": {"method": "r²SCAN", "program": "dft", "energy_above_hull_meV_per_atom": 6, "magnetic_order": "none"}, "notes_on_the_results": {"notes": ["Of the 7.92 that the ions add to the mean permittivity, 1.96 comes from the vibration at 81 cm⁻¹ (kinetic energy 50% Cl and 49% Yb), 1.66 from that at 54 cm⁻¹ (68% Yb and 31% Cl) and 0.73 from that at 91 cm⁻¹ (49% Cl and 47% Yb). The polar vibrations' mean frequency, weighted by what each adds and taken over inverse squares, is 84 cm⁻¹.", "The lowest optical vibration's kinetic energy is 88% Yb and 12% Cl, and the highest one's 95% Li.", "The structure's symmetry forbids piezoelectricity."]}, "run_times": {"this_property": ["r²SCAN DFPT Γ-point phonons, permittivity and Born charges with their ground state (16 atoms, 48 k-points, 48-point k-mesh for the field's response in a reduced basis): 15 min on 16 vCPUs (AMD EPYC)."]}}